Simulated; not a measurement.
{"formula": "LiNb2Se4", "space_group": "P-3m1", "property": "relaxed structure and formation energy", "method": {"name": "r²SCAN+rVV10", "program": "dft", "known_error": "On layered crystals in our tests, it missed measured formation enthalpies by 0.08 eV per atom and volumes by 1.9% on average. Its competing phases and elements may have used any of our builds. Put on one zero, their energies agreed within 0.13 meV per atom in nine of ten, but about one magnetic run in fifty ended in another state."}, "notes": ["A learned potential took the relaxation's first steps, and DFT finished it. No distortion of lower symmetry was looked for, except any that an order of spins or orbitals brings, so the crystal may be unstable against one.", "The hull is built from a list of measured and predicted phases of these elements, in the same method. Most of those were relaxed by a learned potential and then loosely by DFT, which in a few left the potential's cell as it was.", "In our tests the cohesive energies of 22 transition metals missed by 0.4 eV per atom on average, and a compound carries its elements' errors in proportion.", "The states at the Fermi level are averaged over about 0.1 eV.", "A label such as Se1 counts that element's sites, in the structure's order.", "The formation energy is relative to bcc Li, bcc Nb and trigonal Se."], "values": {"formation_energy_eV_per_atom": -1.15, "energy_above_hull_meV_per_atom": 19, "cohesive_energy_eV_per_atom": 4.86, "band_gap_eV": 0.0, "states_at_fermi_level_per_eV_per_atom": 0.49, "unenhanced_sommerfeld_coefficient_mJ_per_K2_per_mol_of_atoms": 1.14, "density_g_per_cm3": 6.13, "volume_Å3_per_atom": 19.7, "magnetic_order": "none", "dimensions_of_bonding": 2, "is_polar": false, "nearest_neighbours_Å": {"Nb–Se": 2.59, "Li–Se": 2.65}, "neighbours": {"Li": "6 Se at 2.65 Å [LiSe₆ octahedron, angles 82 to 98°]", "Nb": "6 Se (3 at 2.59 and 3 at 2.62 Å), 1 Li at 3.40 Å and 6 Nb at 3.49 Å [NbSe₆ trigonal prism]", "Se1": "3 Nb at 2.62 Å and 3 Li at 2.65 Å", "Se2": "3 Nb at 2.59 Å"}, "shortest_distances_of_other_pairs_Å": {"Li–Li": 3.49}, "lowest_mixture_of_other_formulas": [{"formula": "Li9Nb14Se28", "space_group": "P-1", "share_of_atoms": 0.662, "formation_energy_eV_per_atom": -1.204, "structure_is_by_analogy": true}, {"formula": "LiNb4Se8", "space_group": "P6_3/mmc", "share_of_atoms": 0.338, "formation_energy_eV_per_atom": -1.1, "structure_is_by_analogy": true}], "energy_above_that_mixture_meV_per_atom": 19}, "structure": {"cell": {"a": 3.494, "c": 13.046}, "sites": [["Li", "1a", 0, 0, 0], ["Nb", "2c", 0, 0, 0.2604], ["Se", "2d", "1/3", "2/3", 0.1317], ["Se", "2d", "1/3", "2/3", 0.3852]], "relaxed_in": "r²SCAN+rVV10", "before_relaxation": {"source": "a calculated one, made by putting other elements into a structure from the Materials Project or the Crystallography Open Database and relaxing it with the learned potential PET-OMat", "space_group": "P-3m1", "cell": {"a": 3.518, "c": 13.503}, "sites": [["Li", "1a", 0, 0, 0], ["Nb", "2c", 0, 0, 0.254], ["Se", "2d", "1/3", "2/3", 0.1291], ["Se", "2d", "1/3", "2/3", 0.376]]}}, "notes_on_the_results": {"notes": ["Through its 6 Se, Li shares faces with 2 Nb, edges with 6 Li, and corners with 12 Nb. Through its 6 Se, Nb shares a face with 1 Li, edges with 6 Nb, and corners with 6 Li.", "The strongest bonds, judged by their lengths, form layers, and the shortest contact between those is Se–Se at 3.61 Å.", "Another structure of this formula, one from our own calculations in space group Pnnm, lies 19 meV per atom below the crystal. That structure has a formation energy of −1.169 eV per atom and 20.3 Å³ per atom, and is listed with 14 atoms in its primitive cell. On its own mesh of k-points, that structure's gap is zero in r²SCAN+rVV10.", "No lower state came from starting with parallel or opposed spins."]}, "run_times": {"relaxation_and_ground_state": ["r²SCAN+rVV10 single point, 11 runs: from 6 s (7 atoms, 300 k-points, light settings) to 46 s (14 atoms, 144 k-points, spin-polarised, light settings) on 4 vCPUs, summing to 3.6 min.", "r²SCAN+rVV10 relaxation, 2 runs (7 atoms): 25 s (324 k-points, 7 steps) and 43 s (784 k-points, 6 steps) on 4 vCPUs (Intel Xeon).", "r²SCAN+rVV10 single point with band energies (7 atoms, 363 k-points, bands at 211 k-points): 25 s on 4 vCPUs (Intel Xeon Platinum 8124M).", "Together these used 21 vCPU-minutes."]}}